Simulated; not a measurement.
{"formula": "Sn2Se3", "space_group": "Pnma", "property": "Mössbauer parameters", "of": {"nucleus": "119Sn"}, "method": {"name": "r²SCAN+rVV10", "program": "dft", "known_error": "In our tests its isomer shifts missed 27 measured ones by 0.12 mm/s on average, and its splittings were typically a quarter off, and too large for tin(II)."}, "notes": ["The parameters are for atoms at rest. Velocities are for the γ ray of 23.87 keV. The splitting has the sign of eQVzz, for the excited level's tabulated quadrupole moment Q of −132 mb (Stone, IAEA, INDC(NDS)-0833, 2021). A site's number counts its element's sites in the structure's order.", "The isomer shift is against CaSnO₃ or SnO₂, from the density at the nucleus by a straight line that is fitted to the measured shifts of 27 sites. How well it ranks similar crystals hasn't been tested.", "Spin–orbit coupling is left out, which can move the gradients at and beside Sn. In our tests it moved some heavy elements' by next to nothing, and Bi's in Bi₂Se₃ by over half."], "caution": "The crystal's structure or ground state is in some doubt; see the notes after the results.", "values": {"sites": {"Sn1": {"isomer_shift_mm_per_s": 3.42, "quadrupole_splitting_mm_per_s": 1.03, "Vzz_1e21_V_per_m2": -11.9, "asymmetry": 0.54, "Vzz_axis": "at 51° to its shortest bond (to Se)"}, "Sn2": {"isomer_shift_mm_per_s": 1.42, "quadrupole_splitting_mm_per_s": 0.27, "Vzz_1e21_V_per_m2": -3.24, "asymmetry": 0.35, "Vzz_axis": "towards a neighbouring Se"}}, "mean_isomer_shift_mm_per_s": 2.42}, "structure": {"cell": {"a": 9.372, "b": 3.929, "c": 14.643}, "sites": [["Sn", "4c", 0.0229, 0.25, 0.1655], ["Sn", "4c", 0.1624, 0.25, 0.5522], ["Se", "4c", 0.0212, 0.25, 0.3904], ["Se", "4c", 0.1608, 0.25, 0.9925], ["Se", "4c", 0.2848, 0.25, 0.7154]], "relaxed_in": "r²SCAN+rVV10", "starting_structure": "a guess, made by putting other elements into another crystal's structure, and relaxing or resizing it with learned potentials"}, "ground_state": {"method": "r²SCAN+rVV10", "program": "dft", "energy_above_hull_meV_per_atom": 6, "magnetic_order": "none"}, "notes_on_the_results": {"notes": ["By Löwdin's projections, Sn1's valence shell holds 1.85 s and 1.80 p electrons, of which the p orbital along the axis of Vzz holds 0.70 electrons, and the two across it 0.55 each on average; Sn2's valence shell holds 1.27 s and 2.07 p electrons, of which the p orbital along the axis of Vzz holds 0.70 electrons, and the two across it 0.69 each on average. These counts move charge from anions to cations, so they compare only between sites with like neighbours, and to about 0.03 electron. In our tests an imbalance of under 0.2 electron followed the gradient poorly. In a few test crystals an s electron was worth about +3.6 mm/s of shift, and a p electron −0.4.", "The remaining notes are on the crystal's structure and ground state.", "In r²SCAN+rVV10, a gap as narrow as this crystal's is often half the real one, or less."]}, "run_times": {"this_property": ["r²SCAN+rVV10 single point with electric field gradients (20 atoms, 72 k-points): 20 s on 16 vCPUs (AMD EPYC).", "r²SCAN+rVV10 single point (20 atoms, 72 k-points): 23 s on 16 vCPUs (AMD EPYC).", "Together these used 11 vCPU-minutes."]}}